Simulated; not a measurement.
{"formula": "Ti8In2Sb", "space_group": "C2/m", "property": "Bader charges", "method": {"name": "r²SCAN, with Bader's analysis of the density", "program": "our DFT code", "known_error": "In our tests on over 100 crystals, our DFT code's and VASP's mean charges of an element differed by 0.01 e in the median, and by about 0.3 e at most, in perchlorates, where our DFT code's match a calculation with all the electrons."}, "notes": ["Sites are numbered by element in the order of the structure's list, and are given only where an element's atoms differ by 0.05 e or more.", "A Bader charge is not an oxidation state: in a salt it's usually smaller, and in an alloy it also counts how the atoms share the space.", "Our own script averages the atoms' charges, and gives any maximum of the density on a bond between two like atoms of a non-metal or metalloid to those atoms.", "Electrons between the atoms, as in an electride, count as an atom's unless the density has a maximum there.", "The values leave out spin–orbit coupling.", "The remaining notes are on the crystal's structure and ground state.", "r²SCAN can give a metal moments that are too large, or that the real one lacks, and can choose the wrong order."], "structure": {"cell": {"a": 15.307, "b": 3.966, "c": 6.928, "beta": 107.07}, "sites": [["Ti", "4i", 0.0815, 0, 0.4428], ["Ti", "4i", 0.183, 0, 0.9293], ["Ti", "4i", 0.3687, 0, 0.8143], ["Ti", "4i", 0.449, 0, 0.2747], ["In", "4i", 0.2755, 0, 0.359], ["Sb", "2a", 0, 0, 0]], "relaxed_in": "r²SCAN", "starting_structure": "a calculated one from the Alexandria database"}, "values": {"mean_charges_e": {"Ti": 0.52, "In": -1.21, "Sb": -1.72}, "charges_of_unlike_sites_e": {"Ti1": 0.38, "Ti2": 0.57, "Ti3": 0.59, "Ti4": 0.53}, "mean_basin_volumes_Å3": {"Ti": 15.1, "In": 26.0, "Sb": 28.5}}, "ground_state": {"method": "r²SCAN", "program": "our DFT code", "energy_above_hull_meV_per_atom": 33, "magnetic_order": "antiferromagnetic"}, "run_times": {"this_property": ["Our DFT code, r²SCAN single point with Bader charges (22 atoms, 320 k-points, spin-polarised): 2.7 min on 16 vCPUs (AMD EPYC)."]}}